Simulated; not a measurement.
{"material": "amorphous SiO₂/largely crystalline HfO₂ with an oxide layer of 75% Al and 25% B", "family": "dipole layers between amorphous silica and largely crystalline hafnia", "design": {"dopant": "Al", "codopant": "B", "share": 25}, "added_cations_1e14_per_cm2": {"Al": 5.44, "B": 1.81}, "method": "Learned potentials made this structure. NEP89 quenched the two films, and PET-MAD relaxed them, and then, with every mass set to 25 u, melted the middle of the stack at 5000 K, held it at 3200 K for 4.5 ps, cooled it to 1400 K in 9 ps and then to 100 K, and relaxed it. r²SCAN at 500 eV (PAW, Γ point, dipole correction) then relaxed it for up to 12 steps, towards 0.12 eV/Å. Atoms tagged 0 stayed where the potentials put them, and those tagged 2 moved as one body. The undoped stacks' and crystalline oxides' values were calculated beforehand in the DFT code, with the same PAW files. A threshold shift is the vacuum step of a blank, which is the same stack with a layer of HfO₂, less this stack's.", "check_against_measurements": "This method missed its check: for six elements, differences between mean shifts were 0.32 V off, where 0.25 was allowed and predicting no change gives 0.44. That supports a large change's direction, and not its size. The other quantities are unchecked. Measured with Al alone, in other stacks: +40 mV for each 10¹⁴/cm² (Suarez-Segovia et al., IEEE Electron Device Letters), and +0.12 V for 0.56 nm of its oxide (Zheng et al., IEEE Transactions on Electron Devices, 2022). No measured shift was compared for B.", "limits": "There is no silicon channel, gate metal or fixed charge, and the layer was put at the interface by hand. The potentials have no explicit long-range electrostatics. PET-MAD's energies favour large dipoles more than r²SCAN's do, so it probably exaggerates differences between layers. The slab's free faces can set its gap. The melt's height is fixed by an assumed volume for each oxide, which the added thickness mostly repeats.", "note": "This is one small glass. Its step scatters from glass to glass by 0.6 to 1.2 V, depending on the layer, so only the mean of many is a prediction. A state's shares are as the DFT code divides it among the atoms, and another division would give other shares.", "zero_of_the_shifts": "The blank only adds HfO₂ to HfO₂, which should shift nothing, yet its vacuum step lies 0.26 ± 0.05 V from that of the stack with no layer, for an unknown cause. So the zero of these shifts is unsure by about that much, and those from the blank were mostly more negative than the measured ones.", "threshold_shift_of_all_cells_V": {"mean": 0.13, "standard_error": 0.077, "cells": 128, "mean_from_the_stack_with_no_layer": 0.394}, "r2SCAN": {"vacuum_step_hafnia_less_silica_eV": -1.409, "slab_gap_eV": 3.849, "highest_filled_state_shares": {"O": 0.95, "Si": 0.0, "Hf": 0.05, "B": 0.0, "Al": 0.0}, "lowest_empty_state_shares": {"O": 0.4, "Si": 0.01, "Hf": 0.59, "B": 0.0, "Al": 0.01}, "threshold_shift_V": -0.432, "largest_force_left_eV_per_angstrom": 0.108, "dopants": {"Al": {"effective_coordination_number": 3.99, "oxygen_bond_angstrom": 1.775, "share_of_its_oxygens_on_Si": 0.44, "share_of_its_oxygens_on_Hf": 0.28}, "B": {"effective_coordination_number": 2.97, "oxygen_bond_angstrom": 1.37, "share_of_its_oxygens_on_Si": 0.17, "share_of_its_oxygens_on_Hf": 0.17}}, "Si_O_Si_bridges": 41, "oxygens_on_one_Si": 14, "O_O_bonds": 0}, "structure_from_the_learned_potentials": {"cell_angstrom": [10.5, 10.5, 29.0], "elements": "O Si O Si O O Si Si O Si O Si O O O O Si O O O O Si Si O O O Si O O O O O Si O O O O Si O O O O Si O O Si Si Si O O O Si O O Si O O O O O O Si Si O O O O O Si Si Si Si O Hf O O Hf O O O Hf Hf O O O Hf O Hf O Hf O O Hf O O O O Hf O O O O O Hf Hf O O Hf Hf O O Hf Hf O Hf O O Hf O O O O O O O O Hf O Hf O Hf O O O O O O Hf O O O Hf Hf Hf B O O O O O O O O Al O Al Al O B Al O O Al Al", "tags": "00111000011111000101011110011001010101110110101111110011011000000000001111222222211212111121222212111111212122222222212111122221112212121111211111111111111111111111", "positions_angstrom": [[10.264, 2.8, 5.591], [2.263, 7.018, 7.135], [2.093, 4.929, 17.894], [6.414, 0.973, 14.066], [4.075, 6.765, 11.003], [3.798, 2.827, 8.38], [10.419, 5.594, 7.631], [8.931, 3.667, 6.1], [3.517, 6.931, 6.132], [2.729, 8.654, 15.044], [5.009, 1.591, 10.251], [3.98, 2.804, 9.963], [8.414, 3.743, 12.407], [4.177, 9.891, 11.087], [2.628, 7.058, 8.716], [5.298, 7.05, 7.956], [6.586, 6.3, 8.548], [7.6, 10.445, 13.45], [7.691, 7.498, 8.613], [9.07, 6.702, 10.88], [1.378, 5.684, 6.952], [0.91, 0.657, 12.504], [3.771, 10.215, 12.665], [9.236, 2.549, 10.156], [0.82, 0.158, 10.989], [4.754, 1.205, 6.439], [3.985, 2.627, 6.776], [6.727, 9.996, 10.803], [0.257, 10.109, 13.512], [5.816, 10.239, 8.409], [1.142, 0.468, 6.221], [3.327, 8.903, 13.554], [9.658, 3.0, 8.661], [2.524, 0.779, 12.8], [2.437, 2.69, 6.227], [1.807, 7.276, 14.899], [10.167, 6.987, 8.407], [5.174, 5.549, 11.012], [2.544, 2.874, 10.743], [5.094, 0.228, 13.469], [7.506, 3.908, 5.313], [1.633, 8.191, 10.726], [5.411, 0.012, 10.074], [3.308, 9.922, 7.531], [10.363, 1.889, 12.565], [5.055, 7.336, 6.369], [0.689, 9.382, 10.069], [9.074, 7.534, 9.468], [6.432, 5.916, 10.091], [6.332, 2.467, 13.555], [9.622, 8.978, 9.916], [1.889, 4.215, 11.436], [1.452, 8.335, 6.627], [1.031, 9.946, 8.628], [2.596, 6.941, 10.294], [0.323, 4.122, 11.627], [5.306, 8.948, 6.145], [1.949, 5.505, 10.498], [6.089, 7.866, 12.908], [5.923, 6.235, 5.503], [10.247, 4.506, 8.813], [1.723, 9.815, 7.206], [6.281, 4.722, 6.074], [6.855, 5.044, 7.564], [4.933, 3.802, 6.146], [8.547, 2.899, 7.482], [9.44, 5.187, 6.409], [0.447, 2.175, 8.076], [0.943, 2.064, 6.506], [4.836, 10.209, 7.104], [6.712, 2.311, 16.607], [9.639, 3.054, 11.682], [9.553, 4.791, 17.576], [2.677, 5.26, 14.621], [0.561, 6.349, 23.623], [0.556, 8.79, 23.685], [9.31, 2.402, 23.262], [2.306, 6.398, 21.665], [4.056, 6.348, 23.622], [2.308, 1.15, 21.681], [2.306, 7.644, 23.254], [3.768, 3.586, 17.559], [1.812, 9.841, 15.561], [9.307, 9.123, 21.872], [2.711, 3.684, 15.803], [5.809, 2.402, 23.262], [3.961, 10.351, 20.047], [5.876, 0.938, 19.392], [4.756, 5.325, 17.61], [2.296, 6.052, 19.523], [5.804, 6.402, 21.664], [0.63, 10.464, 20.044], [0.56, 4.985, 22.146], [2.307, 3.868, 21.865], [7.558, 8.791, 23.687], [0.558, 3.547, 23.681], [0.233, 2.211, 15.769], [9.307, 7.646, 23.255], [4.058, 5.147, 20.029], [7.128, 5.96, 17.601], [9.328, 7.827, 18.994], [7.818, 3.353, 16.088], [4.063, 2.302, 19.132], [9.229, 5.911, 19.255], [4.058, 10.237, 22.163], [2.474, 7.824, 18.906], [9.31, 6.398, 21.668], [0.674, 3.848, 16.745], [7.559, 10.238, 22.165], [5.809, 3.873, 21.868], [7.559, 1.105, 23.64], [2.308, 2.4, 23.263], [0.558, 10.237, 22.163], [9.311, 3.868, 21.863], [7.561, 4.985, 22.144], [0.561, 1.103, 23.639], [4.056, 8.789, 23.683], [0.869, 0.638, 16.71], [4.059, 1.103, 23.638], [10.1, 6.731, 13.056], [9.766, 10.437, 17.563], [0.478, 5.321, 20.015], [4.537, 6.218, 14.87], [5.809, 9.127, 21.875], [7.561, 3.547, 23.677], [5.808, 1.154, 21.681], [5.807, 7.645, 23.254], [3.886, 8.381, 16.259], [9.374, 9.767, 19.331], [5.455, 10.283, 17.935], [4.057, 4.984, 22.146], [2.307, 9.123, 21.872], [7.55, 5.153, 20.035], [9.309, 1.149, 21.682], [5.336, 7.662, 18.565], [7.556, 6.35, 23.618], [6.932, 2.09, 18.21], [2.344, 1.196, 19.572], [1.457, 2.337, 18.091], [7.555, 10.345, 19.994], [4.057, 3.546, 23.679], [5.492, 6.979, 16.583], [3.852, 9.17, 18.282], [5.812, 5.903, 19.354], [9.314, 7.256, 12.114], [5.19, 2.862, 16.457], [5.768, 5.151, 12.491], [7.038, 7.9, 15.695], [0.677, 5.141, 15.139], [9.032, 6.516, 15.776], [8.682, 8.49, 12.405], [6.744, 0.964, 15.654], [9.312, 8.609, 15.126], [0.02, 6.772, 14.735], [2.435, 0.037, 17.944], [9.164, 9.618, 13.72], [8.06, 5.057, 16.332], [2.655, 4.56, 12.836], [8.374, 7.723, 15.581], [7.03, 4.006, 13.354], [4.635, 4.192, 10.396], [7.079, 5.318, 14.613], [5.938, 6.413, 13.744], [6.994, 9.133, 12.252]]}, "structure_after_r2SCAN": {"cell_angstrom": [10.5, 10.5, 29.0], "elements": "O Si O Si O O Si Si O Si O Si O O O O Si O O O O Si Si O O O Si O O O O O Si O O O O Si O O O O Si O O Si Si Si O O O Si O O Si O O O O O O Si Si O O O O O Si Si Si Si O Hf O O Hf O O O Hf Hf O O O Hf O Hf O Hf O O Hf O O O O Hf O O O O O Hf Hf O O Hf Hf O O Hf Hf O Hf O O Hf O O O O O O O O Hf O Hf O Hf O O O O O O Hf O O O Hf Hf Hf B O O O O O O O O Al O Al Al O B Al O O Al Al", "tags": "00111000011111000101011110011001010101110110101111110011011000000000001111222222211212111121222212111111212122222222212111122221112212121111211111111111111111111111", "positions_angstrom": [[10.264, 2.8, 5.591], [2.263, 7.018, 7.135], [1.812, 4.658, 17.89], [6.281, 0.86, 14.066], [4.044, 6.729, 10.993], [3.798, 2.827, 8.38], [10.419, 5.594, 7.631], [8.931, 3.667, 6.1], [3.517, 6.931, 6.132], [2.529, 8.503, 15.011], [4.926, 1.54, 10.268], [3.931, 2.777, 9.961], [8.313, 3.65, 12.389], [4.075, 9.836, 11.081], [2.628, 7.058, 8.716], [5.298, 7.05, 7.956], [6.586, 6.3, 8.548], [7.468, 10.341, 13.454], [7.691, 7.498, 8.613], [9.038, 6.658, 10.843], [1.378, 5.684, 6.952], [0.808, 0.606, 12.51], [3.644, 10.113, 12.664], [9.214, 2.52, 10.14], [0.777, 0.162, 10.978], [4.754, 1.205, 6.439], [3.985, 2.627, 6.776], [6.622, 9.912, 10.822], [0.093, 10.033, 13.452], [5.816, 10.239, 8.409], [1.142, 0.468, 6.221], [3.173, 8.795, 13.543], [9.658, 3.0, 8.661], [2.417, 0.691, 12.844], [2.437, 2.69, 6.227], [1.638, 7.104, 14.867], [10.167, 6.987, 8.407], [5.14, 5.514, 10.993], [2.483, 2.863, 10.717], [4.968, 0.108, 13.47], [7.506, 3.908, 5.313], [1.607, 8.182, 10.726], [5.337, -0.03, 10.075], [3.308, 9.922, 7.531], [10.313, 1.875, 12.578], [5.055, 7.336, 6.369], [0.671, 9.379, 10.064], [9.072, 7.527, 9.461], [6.404, 5.899, 10.087], [6.218, 2.354, 13.546], [9.608, 8.965, 9.928], [1.808, 4.19, 11.413], [1.452, 8.335, 6.627], [1.031, 9.946, 8.628], [2.565, 6.929, 10.291], [0.241, 4.106, 11.608], [5.306, 8.948, 6.145], [1.9, 5.502, 10.508], [5.979, 7.754, 12.936], [5.923, 6.235, 5.503], [10.247, 4.506, 8.813], [1.723, 9.815, 7.206], [6.281, 4.722, 6.074], [6.855, 5.044, 7.564], [4.933, 3.802, 6.146], [8.547, 2.899, 7.482], [9.44, 5.187, 6.409], [0.447, 2.175, 8.076], [0.943, 2.064, 6.506], [4.836, 10.209, 7.104], [6.481, 2.142, 16.639], [9.576, 3.014, 11.676], [9.328, 4.612, 17.533], [2.509, 5.088, 14.643], [0.204, 6.057, 23.59], [0.199, 8.499, 23.652], [8.954, 2.111, 23.229], [1.95, 6.106, 21.632], [3.699, 6.056, 23.589], [1.951, 0.859, 21.648], [1.95, 7.352, 23.221], [3.517, 3.38, 17.564], [1.57, 9.656, 15.532], [8.95, 8.831, 21.838], [2.494, 3.487, 15.795], [5.453, 2.111, 23.229], [3.618, 10.079, 20.021], [5.546, 0.702, 19.364], [4.508, 5.136, 17.574], [1.949, 5.785, 19.508], [5.447, 6.11, 21.631], [0.284, 10.199, 20.022], [0.203, 4.693, 22.113], [1.951, 3.577, 21.832], [7.202, 8.499, 23.654], [0.201, 3.255, 23.648], [-0.016, 1.977, 15.709], [8.951, 7.355, 23.222], [3.726, 4.885, 19.981], [6.896, 5.794, 17.601], [9.026, 7.584, 18.999], [7.581, 3.202, 16.16], [3.74, 2.042, 19.111], [8.886, 5.666, 19.231], [3.701, 9.945, 22.13], [2.192, 7.534, 18.856], [8.954, 6.107, 21.635], [0.42, 3.614, 16.689], [7.202, 9.947, 22.132], [5.452, 3.581, 21.834], [7.202, 0.813, 23.606], [1.952, 2.108, 23.23], [0.201, 9.945, 22.13], [8.955, 3.577, 21.83], [7.204, 4.693, 22.111], [0.204, 0.812, 23.606], [3.699, 8.497, 23.65], [0.549, 0.398, 16.693], [3.702, 0.811, 23.605], [9.941, 6.621, 13.064], [9.434, 10.209, 17.544], [0.13, 5.049, 19.989], [4.382, 6.061, 14.855], [5.452, 8.835, 21.842], [7.205, 3.256, 23.644], [5.452, 0.863, 21.648], [5.45, 7.353, 23.221], [3.655, 8.202, 16.235], [9.031, 9.528, 19.302], [5.115, 10.081, 17.892], [3.701, 4.693, 22.113], [1.95, 8.832, 21.839], [7.202, 4.888, 20.005], [8.952, 0.858, 21.649], [5.07, 7.467, 18.561], [7.199, 6.058, 23.584], [6.657, 1.864, 18.241], [2.007, 0.938, 19.538], [1.128, 2.074, 18.055], [7.195, 10.062, 19.966], [3.7, 3.254, 23.646], [5.293, 6.812, 16.585], [3.539, 8.928, 18.261], [5.484, 5.695, 19.346], [9.201, 7.173, 12.103], [4.956, 2.676, 16.477], [5.705, 5.073, 12.469], [6.848, 7.723, 15.688], [0.494, 4.963, 15.124], [8.859, 6.389, 15.781], [8.543, 8.39, 12.391], [6.558, 0.822, 15.659], [9.117, 8.499, 15.124], [-0.148, 6.594, 14.735], [2.085, -0.241, 17.943], [9.023, 9.507, 13.71], [7.852, 4.913, 16.314], [2.556, 4.487, 12.837], [8.195, 7.592, 15.575], [6.913, 3.894, 13.32], [4.606, 4.158, 10.381], [6.93, 5.162, 14.623], [5.809, 6.296, 13.763], [6.853, 9.034, 12.266]]}, "run_times": ["melt and quench of 2 cells with the learned potential PET-MAD, 64 runs (164 atoms): 2,180 to 7,327 s each on 4 vCPUs (AMD EPYC, Intel Xeon).", "r²SCAN relaxation, 128 runs (164 atoms): 112 to 1,046 s each on 16 vCPUs (AMD EPYC, Intel Xeon).", "HSE06 single point, 4 runs (164 atoms): 366 to 703 s each on 16 vCPUs (AMD EPYC)."]}